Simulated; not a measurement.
{"formula": "BaCu(CO3)2", "space_group": "P-1", "property": "altermagnetism and spin splitting", "method": {"name": "r²SCAN+U (U = 3 eV on Cu)", "program": "dft", "known_error": "Its classing of a given order agreed with a second analysis for all 137 antiferromagnets in our tests, so it is as sure as the calculated order and structure."}, "notes": ["The remaining notes are on the crystal's structure and ground state.", "In our tests on ten oxides and oxychlorides of divalent Cu, the gap in r²SCAN with a U missed measured ones by 0.4 eV on average, and was from 1.0 too narrow to 0.4 too wide.", "r²SCAN+U can choose the wrong magnetic order, or give one to a crystal that really has none.", "With a U, an order of the d orbitals can distort a crystal far more than it really does."], "values": {"is_altermagnet": false, "largest_spin_moment_within_a_sphere_μB": 0.72}, "structure": {"cell": {"a": 4.726, "b": 5.168, "c": 6.311, "alpha": 71.04, "beta": 69.44, "gamma": 66.12}, "sites": [["Ba", "1a", 0, 0, 0], ["Cu", "1h", 0.5, 0.5, 0.5], ["C", "2i", 0.1793, 0.3177, 0.2784], ["O", "2i", 0.1101, 0.608, 0.7439], ["O", "2i", 0.2548, 0.5183, 0.3034], ["O", "2i", 0.3744, 0.0687, 0.2575]], "relaxed_in": "r²SCAN+U (U = 3 eV on Cu)", "starting_structure": "a calculated one from the Alexandria database"}, "ground_state": {"method": "r²SCAN+U", "program": "dft", "energy_above_hull_meV_per_atom": 23, "magnetic_order": "antiferromagnetic"}, "notes_on_the_results": {"notes": ["In the calculated order, spins are opposed in all of the Cu–Cu pairs at 4.73 Å and in all at 5.17 Å. The real crystal's pattern can be another.", "It isn't an altermagnet, since a translation takes one spin's atoms to the other's, which makes the two spins' bands the same at every k-point. None of the orders that were searched is one.", "The remaining notes are on the crystal's structure and ground state.", "The crystal's relaxation began in space group R-3 with 10 atoms in the primitive cell, and didn't keep that symmetry."]}}